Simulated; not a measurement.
{"formula": "C9H7ClO2", "space_group": "P2_1/c", "property": "relaxed structure and formation energy", "method": {"name": "r²SCAN+rVV10", "program": "dft", "known_error": "On molecular and organic crystals with hydrogen in our tests, none with a Hubbard U, it put 14 formation energies 0.1 eV per atom below their measured enthalpies, and made volumes 5% too small, on average. Its competing phases and elements may have used any of our builds. Put on one zero, their energies agreed within 0.13 meV per atom in nine of ten, but about one magnetic run in fifty ended in another state."}, "notes": ["The hull is built from a list of measured and predicted phases of these elements, in the same method. Most of those were relaxed by a learned potential and then loosely by DFT, which in a few left the potential's cell as it was.", "The formation energy leaves out zero-point energy, which matters with so much hydrogen.", "The cohesive energy is relative to free atoms, and not to free molecules.", "An organic compound can lie far above the hull and still keep, since its bonds change only over high barriers.", "The groups are judged by their atoms' distances, and leave out bonds to metals.", "A label such as C1 counts that element's sites, in the structure's order.", "The formation energy is relative to graphite, H₂ molecules, O₂ molecules and Cl₂ molecules.", "Our list of phases has no other structure of this formula, so none was compared.", "In a crystal of molecules, the gap in r²SCAN+rVV10 was typically 35 to 45% narrower than by G₀W₀ in our tests."], "values": {"formation_energy_eV_per_atom": 0.018, "energy_above_hull_meV_per_atom": 480, "cohesive_energy_eV_per_atom": 4.86, "band_gap_eV": 4.6, "gap_is_direct": false, "least_direct_gap_eV": 4.65, "density_g_per_cm3": 1.69, "volume_Å3_per_atom": 9.45, "magnetic_order": "none", "covalent_groups_of_non_metals_per_formula_unit": {"C9H7ClO2": 1}, "dimensions_of_bonding": 0, "is_polar": false, "nearest_neighbours_Å": {"H–O": 1.01, "C–H": 1.09, "C–O": 1.23, "C–C": 1.47, "C–Cl": 1.76}, "neighbours": {"C1, C2, C3, C4, C8 and C9": "1 H at 1.09 Å and 3 C at 1.55 to 1.57 Å", "C5": "3 C (2 at 1.55 and 1 at 1.58 Å) and 1 Cl at 1.76 Å", "C6": "4 C at 1.47 to 1.58 Å", "C7": "2 O at 1.23 and 1.32 Å (124° apart) and 1 C at 1.47 Å", "H1, H2, H3, H4, H6 and H7": "1 C at 1.09 Å", "H5": "1 O at 1.01 Å, facing 1 O at 1.60 Å (O–H···O 178°)", "O1": "1 C at 1.23 Å", "O2": "1 H at 1.01 Å and 1 C at 1.32 Å", "Cl": "1 C at 1.76 Å"}, "lowest_mixture_of_other_formulas": [{"formula": "C", "share_of_atoms": 0.447}, {"formula": "(H3O)Cl·2H2O", "space_group": "Cc", "share_of_atoms": 0.289, "formation_energy_eV_per_atom": -1.036, "structure_is_from": "the Materials Project"}, {"formula": "CH4", "space_group": "I-43m", "share_of_atoms": 0.132, "formation_energy_eV_per_atom": -0.258, "structure_is_from": "the Materials Project"}, {"formula": "(H3O)Cl", "space_group": "R3m", "share_of_atoms": 0.132, "formation_energy_eV_per_atom": -0.969, "structure_is_from": "the Materials Project"}], "energy_above_that_mixture_meV_per_atom": 480}, "structure": {"cell": {"a": 5.566, "b": 11.186, "c": 11.699, "beta": 99.58}, "sites": [["C", "4e", 0.0303, 0.1778, 0.2225], ["C", "4e", 0.047, 0.185, 0.3576], ["C", "4e", 0.1489, 0.0501, 0.2346], ["C", "4e", 0.1655, 0.0575, 0.3693], ["C", "4e", 0.2896, 0.2323, 0.2343], ["C", "4e", 0.3055, 0.2413, 0.3705], ["C", "4e", 0.3901, 0.1498, 0.9354], ["C", "4e", 0.4091, 0.1067, 0.2456], ["C", "4e", 0.4258, 0.1142, 0.3801], ["H", "4e", 0.094, 0.7193, 0.0973], ["H", "4e", 0.0856, 0.526, 0.6803], ["H", "4e", 0.1231, 0.7061, 0.342], ["H", "4e", 0.1143, 0.514, 0.9236], ["H", "4e", 0.3262, 0.553, 0.5161], ["H", "4e", 0.4145, 0.5916, 0.0568], ["H", "4e", 0.4457, 0.5772, 0.2995], ["O", "4e", 0.2484, 0.0773, 0.9676], ["O", "4e", 0.3722, 0.6349, 0.5495], ["Cl", "4e", 0.3733, 0.1505, 0.6483]], "relaxed_in": "r²SCAN+rVV10", "before_relaxation": {"source": "a measured one from the Crystallography Open Database", "space_group": "P2_1/c", "cell": {"a": 5.681, "b": 11.372, "c": 11.932, "beta": 98.98}, "sites": [["C", "4e", 0.0365, 0.1811, 0.2275], ["C", "4e", 0.0527, 0.1885, 0.3595], ["C", "4e", 0.1525, 0.0558, 0.2388], ["C", "4e", 0.168, 0.0634, 0.3709], ["C", "4e", 0.2891, 0.2353, 0.2374], ["C", "4e", 0.3052, 0.2448, 0.3703], ["C", "4e", 0.3897, 0.1482, 0.9335], ["C", "4e", 0.4056, 0.1116, 0.2487], ["C", "4e", 0.4222, 0.1195, 0.3803], ["H", "4e", 0.078, 0.716, 0.0997], ["H", "4e", 0.0955, 0.5139, 0.6911], ["H", "4e", 0.1046, 0.7045, 0.3291], ["H", "4e", 0.1227, 0.501, 0.9204], ["H", "4e", 0.3511, 0.5672, 0.5174], ["H", "4e", 0.4361, 0.5963, 0.0633], ["H", "4e", 0.4642, 0.5841, 0.2925], ["O", "4e", 0.2444, 0.0763, 0.9618], ["O", "4e", 0.3825, 0.6336, 0.5468], ["Cl", "4e", 0.3686, 0.1502, 0.6524]]}}, "measured": ["Measured at 190 K: a = 5.681 Å, b = 11.372 Å, c = 11.932 Å and β = 98.98° (Houston et al., Organic & biomolecular chemistry, 2019; COD 7156939). The relaxed volume is 5.7% smaller. In the measured cell, the relaxed fractional coordinates put every atom but H within 0.09 Å of its measured place, and every H within 0.22 Å. A measured place of H is often rough, above all where it was found with X-rays, which hardly see H and put it too near the atom that it is bonded to."], "notes_on_the_results": {"notes": ["DFT reaches this structure both by itself and after a learned potential has taken the relaxation's first steps. No distortion of lower symmetry was looked for, except any that an order of spins or orbitals brings, so the crystal may be unstable against one.", "Its volume ends 6% smaller than in the measured structure from which it began. The calculation leaves out thermal and zero-point expansion.", "The strongest bonds, judged by their lengths, form separate C₉H₇O₂Cl groups, and the shortest contact between those is H–O at 1.60 Å. Between atoms other than H it is O–O at 2.61 Å.", "No moments survive from a start with parallel spins.", "The band gap is indirect, from the zone-boundary point k = (0.5, 0, 0) to a point near k = (0, 0.35, 0). The least direct gap lies at a point near k = (0.32, 0.08, 0.13). Here k is in the reciprocal axes of the conventional cell."]}, "run_times": {"relaxation_and_ground_state": ["The learned potential PET-MAD, first guess at the structure, which DFT may not use (76 atoms): 26 s on 4 vCPUs (Intel Xeon).", "r²SCAN+rVV10 single point, 2 runs (76 atoms, 12 k-points, spin-polarised): 17 to 20 s each on 16 vCPUs (AMD EPYC).", "r²SCAN+rVV10 relaxation, 4 runs (76 atoms): from 14 s (72 k-points, 2 steps) to 37 s (12 k-points, 8 steps) on 16 vCPUs, summing to 1.8 min.", "r²SCAN+rVV10 single point with band energies, 3 runs (76 atoms, 16 k-points): from 14 s (bands at 37 k-points) to 32 s (bands at 63 k-points) on 16 vCPUs (AMD EPYC), summing to 66 s.", "Together these used 57 vCPU-minutes."]}}